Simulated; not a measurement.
{"property": "how strain changes a point defect's energies", "host": "fcc Rh", "formula": "Rh", "defect": "Hf on a site of Rh", "symbol": "Hf_Rh", "method": "Plane-wave PAW DFT, in a supercell of 108 sites with 6×6×6 k-points, Methfessel–Paxton smearing of 0.2 eV and the defect's own symmetry, at 0 K and without vibrations, dispersion or spin–orbit coupling. It started on that site and was rattled and relaxed, and no other site was searched. PBEsol relaxed the atoms to 0.005 eV/Å without strain, and to 0.01 at each strain of the series. r²SCAN and RPBE each moved the atoms again, without strain. Each method has its own lattice and elastic constants, and its cutoff's middle is 390 eV in PBEsol, 450 eV in r²SCAN and 390 eV in RPBE. Each relaxed cell was searched for lower electronic states of that symmetry. A strained one starts from the unstrained structure and magnetic order, so another form may come lower under strain. Dipoles come from the stress less the perfect supercell's, averaged over the defect's own symmetry.", "known_error": "On about 4×4×4 k-points the main method (PBEsol, or RPBE in Fe, Co and Ni) missed 63 measured volumes of solutes and vacancies in elemental metals by just over 25% of their mean size on average, with every clear sign right, which narrowly fails a mark that was set beforehand. It was worst in iron and for both vacancies that were checked, whose contractions came out about twice the measured ones. No compound was checked. The series' departures from straight lines depend on the k-mesh, and are unsure.", "definitions": "Strain and stress are positive in tension. The conventional cell's a lies along x and its b in the plane of x and y, and tensors are listed as xx, yy, zz, yz, xz and xy. The elastic dipole is minus the formation energy's slope in the strain, with the atoms' chemical potentials fixed. The relaxation volume is that energy's slope in the pressure, where 1 Å³ is 6.24 meV/GPa. It's the crystal's change of volume at a fixed number of sites. An atom's listed neighbours are only its nearest, and may leave out bonds that are over about a tenth longer. Under biaxial strain the crystal is a film on the named plane with a free face, and under uniaxial stress a bar along the named direction with free sides, both by linear elasticity.", "notes": [], "host_crystal": {"space_group": "Fm-3m", "a_b_c_Å": {"PBEsol": [3.78, 3.78, 3.78], "r²SCAN": [3.8, 3.8, 3.8], "RPBE": [3.853, 3.853, 3.853]}, "volume_per_atom_Å3": {"PBEsol": 13.5, "r²SCAN": 13.72, "RPBE": 14.3}, "bulk_modulus_GPa": {"PBEsol": 296, "r²SCAN": 282, "RPBE": 239}, "elastic_constants_in_PBEsol_GPa": {"C11": 473, "C12": 208, "C44": 214}}, "structure_in_PBEsol": {"point_group_within_0.04_Å": "m-3m", "in_words": "One Hf has 12 Rh at 2.70 Å, and lies on a site of Rh, which in the perfect crystal has 12 neighbours at a mean 2.67 Å.", "nearest_atoms_Å": ["Hf 0.00 0.00 0.00", "Rh 1.91 1.91 0.00", "Rh 1.91 0.00 1.91", "Rh 1.91 0.00 -1.91", "Rh -1.91 1.91 0.00", "Rh -1.91 -1.91 0.00", "Rh 0.00 -1.91 -1.91", "Rh -1.91 0.00 1.91", "Rh 0.00 1.91 1.91", "Rh 0.00 -1.91 1.91", "Rh 1.91 -1.91 0.00", "Rh -1.91 0.00 -1.91", "Rh 0.00 1.91 -1.91"]}, "Bader_charges_and_volumes_in_PBEsol": "Hf +1.61 e and 11.3 Å³", "elastic_dipole_eV": {"PBEsol": [10.2, 10.2, 10.2, 0.0, 0.0, 0.0], "r²SCAN": [10.0, 10.0, 10.0, 0.0, 0.0, 0.0], "RPBE": [9.0, 9.0, 9.0, 0.0, 0.0, 0.0]}, "relaxation_volume_Å3": {"PBEsol": 5.5, "r²SCAN": 5.7, "RPBE": 6.0}, "slopes_of_the_formation_energy": {"meV_per_%_of_biaxial_strain": {"(1 1 1)": {"PBEsol": -149, "r²SCAN": -146, "RPBE": -134}}, "meV_per_%_of_strain_under_uniaxial_stress": {"[1 0 0]": {"PBEsol": -40, "r²SCAN": -39, "RPBE": -36}}}, "agreement_of_the_methods": "Each of the defect's volumes and slopes has 3 methods. Of the 3 that aren't close to zero, they agree on every sign, and their range is a median 9% of the largest size.", "series_in_PBEsol": {"hydrostatic_pressure": {"volume_change_%": [-1.5, 0.0, 1.5], "pressure_GPa": [4.63, 0.0, -4.26], "defect": {"change_in_formation_energy_meV": [155, 0, -150], "mean_distance_from_Hf_to_its_12_nearest_Rh_Å": [2.688, 2.702, 2.716]}}, "biaxial_strain_on_(1 1 1)": {"strain_%": [-2.0, -1.0, 0.0, 1.0, 2.0], "stress_GPa": [-14.8, -6.96, 0.0, 6.14, 11.53], "volume_change_per_unit_strain": 1.47, "defect": {"change_in_formation_energy_meV": [309, 152, 0, -147, -289], "mean_distance_from_Hf_to_its_12_nearest_Rh_Å": [2.675, 2.688, 2.702, 2.716, 2.731]}}, "uniaxial_stress_along_[1 0 0]": {"strain_%": [-1.0, 0.0, 1.0], "stress_GPa": [-3.49, 0.0, 3.43], "volume_change_per_unit_strain": 0.39, "defect": {"change_in_formation_energy_meV": [38, 0, -41], "mean_distance_from_Hf_to_its_12_nearest_Rh_Å": [2.698, 2.702, 2.706]}}}, "run_times": ["PBEsol relaxation, in the DFT code (108 atoms): 39 s on 32 vCPUs (Intel Xeon).", "PBEsol relaxation and search for lower states of the perfect supercell, in the DFT code (108 atoms): 90 s on 32 vCPUs (AMD EPYC).", "PBEsol relaxation and search for lower states, in the DFT code (108 atoms): 299 s on 32 vCPUs (Intel Xeon).", "PBEsol relaxations and searches for lower states under strain of the perfect supercell, in the DFT code, 3 runs (108 atoms): 235 to 547 s each on 32 vCPUs (AMD EPYC).", "PBEsol relaxations and searches for lower states under strain, in the DFT code, 3 runs (108 atoms): 405 to 1,843 s each on 32 vCPUs (AMD EPYC, Intel Xeon).", "r²SCAN relaxation and search for lower states of the perfect supercell, in the DFT code (108 atoms): 166 s on 32 vCPUs (AMD EPYC).", "r²SCAN relaxation and search for lower states, in the DFT code (108 atoms): 613 s on 32 vCPUs (AMD EPYC).", "RPBE relaxation and search for lower states of the perfect supercell, in the DFT code (108 atoms): 82 s on 32 vCPUs (AMD EPYC).", "RPBE relaxation and search for lower states, in the DFT code (108 atoms): 229 s on 32 vCPUs (AMD EPYC)."]}